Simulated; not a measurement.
{"fragment": "SiH3", "formula": "SiH3", "covered_by": "Co*, 6 in the cell, or 5.4 a nm²", "face": "CoSi₂(111)", "about": "Part of a network of reactions for the thermal atomic layer deposition of CoSi2 on itself. The slab was cut from the crystal at rev-vdW-DF2's lattice (a = 5.349 Å), and is 10.7 Å thick, with its lowest 50% of atoms held and Si outermost. In rev-vdW-DF2 it had the lowest surface energy of 18 endings of 9 low-index faces that aren't polar, each in its smallest cell, at chemical potentials midway between those of the film's equilibria with its two neighbouring solids. In rev-vdW-DF2's tests of this slab with Cl, CO and an adatom, a finer k-mesh than the energies' moved an energy of adsorption by up to 0.02 eV (1.6%), a wider cell (where the site was the same) by 0.01 eV (1.2%), and more held layers by 0.09 eV (7.5%), where the percentages are of those energies' mean size.", "method": "Plane-wave PAW DFT in our DFT code. rev-vdW-DF2 made the structures and vibrations, from starts that learned potentials proposed, and r²SCAN+rVV10, optB88-vdW and RPBE are single points on those structures. optB88-vdW is close kin to rev-vdW-DF2, so their agreement shows little. RPBE has no dispersion, so it binds large fragments too weakly, to the slab and to each other. A star marks what is adsorbed. Energies are electronic, with no zero-point energy unless they say so. PET-MAD ran with D3 dispersion. The slab is Co36Si72, with its lowest 54 atoms held, in a cell of 1.12 nm² by 27.5 Å, with a dipole correction. Its k-mesh is 2×2 shifted for structures and 3×3 shifted for energies, which are extrapolated from a Gaussian smearing of 0.2 eV. Each energy had a search for lower electronic states. rev-vdW-DF2's also tested for a magnet, and the other methods have spin only where it found one. But r²SCAN+rVV10, which favours magnets, was tried with spin on this layer in any case. In a bond or a structure the slab's atoms are marked (s) and the layer's (l), and z is from the slab's highest atom under the layer alone. Atoms count as bonded within 1.22 times the sum of their covalent radii plus 0.1 Å, and hollows of different stacking aren't told apart. Wavenumbers are with the slab held still, so by the reduced mass the stretch of a bond to one of its atoms is too low, by up to about half where that atom is much the lighter. The layer is held still too, so the stretch of a heavy atom's bond to one of its light atoms can be several times too low. The layer serves as the surface. Its atoms stay near their places in the lowest arrangement found in which all touch the slab, and none of the slab's moves by over about 1.8 Å. Each energy is taken against that layer alone. Whatever the equation names is added to the whole layer. Whether such a layer would form, or last at a process's temperature, isn't tested here.", "the_layer_alone_in_rev-vdW-DF2": {"copies_by_their_bonds": {"Co to 3 Co and 4 Si": 6}}, "known_errors": ["Against 9 binding energies of H, O and small molecules on Ru, Rh and Ir, derived from measurements, the mean absolute error was 0.33 eV (29% of the mean size) in rev-vdW-DF2, 0.49 (43%) in r²SCAN+rVV10, 0.33 (29%) in optB88-vdW and 0.29 (25%) in RPBE. In rev-vdW-DF2, all of them were too strong. RPBE's error is mostly that of NH₃ and two alkanes, which it binds too weakly or not at all. In rev-vdW-DF2, 7 differences between them of over 0.2 eV (0.61 on average) were 25% off, and 100% had the right sign. So rev-vdW-DF2 missed our pass mark (0.2 eV and 25%, with differences under 50% off and 85% right in sign). Trends between faces are barely tested. No measured case had a halogen, a precursor or a large ligand, or was on Mo or a compound.", "That check is of clean faces. Among spectators only two values were checked, water's binding among O on Ru and CO's barrier to burning among O on Rh (with 0.44 of a layer, against the measured 0.5), and the mean absolute error was 0.18 eV (20% of the mean size) in rev-vdW-DF2, 0.33 (37%) in r²SCAN+rVV10, 0.18 (21%) in optB88-vdW and 0.27 (30%) in RPBE. These are too few for a pass.", "A lower arrangement may exist. A fragment that is no step's reactant has seldom had such a start.", "Of 161 random states and tops on covered faces, a search twice as long from another seed found one lower by over 0.1 eV for 29 (18%), by 1.12 eV at most, and only a higher one for 25. It found one for 1 of the 2 that had none.", "In 14 random cases with no spin in the narrower cells, VASP's r²SCAN+rVV10 gave the saddles' heights over their two ends within 0.008 eV of this program's on average (1.0% of their mean size), and 0.04 eV at worst."], "search": "The learned potential PET-MAD relaxed 32 starts, and then 16 changes to the lowest. Another learned potential relaxed the lowest again, with more starts. DFT relaxed 2 of the proposed structures.", "reaction": "SiH4(g) → SiH3* + 0.5 H2(g)", "its_energy_eV": {"covered": {"rev-vdW-DF2": -2.43, "r²SCAN+rVV10": -2.56, "optB88-vdW": -2.15, "RPBE": -1.8, "range": "0.76 eV, 34% of their mean size (0.41 eV without RPBE)", "signs": "agree"}, "clean": {"rev-vdW-DF2": -0.88, "r²SCAN+rVV10": -1.02, "optB88-vdW": -0.81, "RPBE": -0.46}}, "rise_from_the_clean_face_eV": {"rev-vdW-DF2": -1.55, "r²SCAN+rVV10": -1.54, "optB88-vdW": -1.34, "RPBE": -1.34, "range": "0.21 eV, 15% of their mean size (0.21 eV without RPBE)", "signs": "agree"}, "in_rev-vdW-DF2": {"bonded": "Si to 4 Co and 3 Si; H to 1 Co (×3)", "bonded_on_the_clean_face": "Si to 1 Co and 3 Si", "bonds_to_the_slab_Å": {"Si1–Co(l)": [2.29, 2.29, 2.29], "Si1–Co(s)": [2.36], "Si1–Si(s)": [2.75, 2.75, 2.75], "H2–Co(l)": [1.69], "H3–Co(l)": [1.69], "H4–Co(l)": [1.69]}, "own_bonds_Å": {"Si1–H2": 1.64, "Si1–H3": 1.63, "Si1–H4": 1.63}, "bader_charge_e": 0.07, "bader_charges_e": {"Si1": 1.68, "H2": -0.54, "H3": -0.54, "H4": -0.54}, "work_function_eV": {"the_layer_alone": 4.79, "with_it": 4.78}, "wavenumbers_cm-1": "252 253 292 534 556 556 988 989 1150 1474 1503 1504", "structure_Å": "Si1 0.00 0.00 1.25; H2 -1.28 0.74 1.94; H3 0.00 -1.48 1.94; H4 1.29 0.74 1.94; Co(s) 0.00 0.00 -1.11; Si(s) -1.96 -1.13 -0.31; Si(s) 0.00 2.26 -0.31; Si(s) 1.96 -1.13 -0.31; Co(l) 0.00 -2.12 0.37; Co(l) -1.83 1.06 0.37; Co(l) 1.83 1.06 0.37"}, "doubts": ["Some of these results are doubtful; see the notes after them."], "notes_on_the_results": {"doubts": ["SiH3* has a moment in r²SCAN+rVV10 that differs from rev-vdW-DF2's by over 2 μB, so that energy may include the slab's own magnetism.", "The layer alone has a moment in r²SCAN+rVV10 that differs from rev-vdW-DF2's by over 2 μB, so that energy may include the slab's own magnetism."]}, "run_times": ["a search for a fragment's layers with the learned potential PET-MAD (134 atoms): 1,951 s on 16 vCPUs (AMD EPYC).", "anneals by molecular dynamics, and relaxations with a learned potential, and not DFT (114 atoms): 98 s on one shared H100.", "relaxations with a learned potential, and not DFT, 2 runs (114 to 118 atoms): 1 to 19 s each on one shared H100.", "rev-vdW-DF2 relaxation of a slab in our DFT code, 6 runs (114 to 118 atoms): 121 to 610 s each on 16 vCPUs (AMD EPYC, Intel Xeon).", "rev-vdW-DF2 single point on a slab in our DFT code, with a search for lower electronic states, 3 runs (114 to 118 atoms): 68 to 1,173 s each on 16 vCPUs (AMD EPYC, Intel Xeon).", "a search for a fragment's poses with the learned potential PET-MAD (118 atoms): 224 s on 16 vCPUs (AMD EPYC).", "r²SCAN+rVV10 single point on a slab in our DFT code, with a search for lower electronic states, 2 runs (114 to 118 atoms): 173 to 1,020 s each on 16 vCPUs (AMD EPYC, Intel Xeon).", "optB88-vdW single point on a slab in our DFT code, with a search for lower electronic states, 2 runs (114 to 118 atoms): 61 to 67 s each on 16 vCPUs (AMD EPYC).", "RPBE single point on a slab in our DFT code, with a search for lower electronic states, 2 runs (114 to 118 atoms): 55 to 59 s each on 16 vCPUs (AMD EPYC, Intel Xeon).", "r²SCAN+rVV10 single point on a slab in our DFT code, with a search for lower electronic states, 2 runs (114 to 118 atoms): 295 to 503 s each on 32 vCPUs (AMD EPYC, Intel Xeon).", "rev-vdW-DF2 force constants of an adsorbate by finite differences in our DFT code (118 atoms): 669 s on 16 vCPUs (Intel Xeon)."]}